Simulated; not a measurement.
{"formula": "La6AgTe8", "space_group": "R-3", "property": "magnetic ground state among collinear orders", "method": {"name": "r²SCAN+rVV10", "program": "dft", "known_error": "On metals with no moment on V to Ni or in an f shell in our tests, it told rightly whether a magnet has a net moment or is an antiferromagnet in 4 of 7, gave moments to 7 of 18 that have no magnetic order, and made weak magnets' moments several times too large. Its competing phases and elements may have used any of our builds. Put on one zero, their energies agreed within 0.13 meV per atom in nine of ten, but about one magnetic run in fifty ended in another state."}, "notes": ["The moments are spins alone, and a site's is that within a sphere whose radius is about 0.4 of its atom's shortest bond.", "The values with spin–orbit coupling rest on a further run, with no atom moved and the spins started along c. All the others leave it out."], "caution": "Some of these results are doubtful; see the notes after them.", "structure": {"cell": {"a": 9.496, "c": 19.273}, "sites": [["Ag", "3a", 0, 0, 0], ["La", "18f", 0.004, 0.3816, 0.9229], ["Te", "6c", 0, 0, 0.3328], ["Te", "18f", 0.0062, 0.2726, 0.0905]], "relaxed_in": "r²SCAN+rVV10", "starting_structure": "a calculated one from the Alexandria database"}, "values": {"magnetic_order": "ferromagnetic", "kind_of_order_is_decided_in_this_method": false, "net_moment_μB_per_formula_unit": 0.7, "magnetisation_T": 0.016, "site_moments_μB": {"La": 0.05}, "spin_polarisation_at_fermi_level_percent": -9, "with_spin_orbit": {"net_spin_moment_μB_per_formula_unit": 1.12}, "without_it_on_the_same_k_points": {"net_spin_moment_μB_per_formula_unit": 1.12}, "list_of_orders": [{"order": "parallel spins", "energy_meV_per_magnetic_atom": -1.5}, {"order": "no moments", "energy_meV_per_magnetic_atom": 1.7}]}, "ground_state": {"method": "r²SCAN+rVV10", "program": "dft", "energy_above_hull_meV_per_atom": 119}, "notes_on_the_results": {"notes": ["By their coarse meshes of k-points, the list's energies can be several meV off.", "The polarisation is averaged over about 0.1 eV, and is negative since it favours the minority spin.", "The magnetic order is undecided, since the lowest states are too close to rank with confidence. One of them has no moments, and the values are for another. The pairs that Te bridges at over 140° are La–Te–La at 6.24 to 6.60 Å (151 to 167°). DFT often gives a metal weak moments that the real one lacks, so this one's may not be real.", "No state is clearly lower than this one, of those found from seven collinear starts. The list's distances and energies, per La, are from rougher runs with fewer k-points, on the structure relaxed from parallel spins. With the full k-points, and relaxed only where that promised a gain, the best other state lies 0.5 meV per La higher. One rougher run, whose opposed spins are slight within the atomic spheres, ended 0.1 meV per La below parallel spins, and isn't counted among the other states.", "Its states at the Fermi level have no value with spin–orbit coupling, since the ground state and the further runs with it and without it don't all have the same net moment, which may or may not be the coupling's doing."]}}